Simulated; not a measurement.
{"film": "amorphous In–Zn oxide (In:Zn = 1:2)", "defect": "an added H₂ molecule", "series": "H₂ molecules in amorphous In–Zn oxide (In:Zn = 1:2), from site to site", "method": "Plane-wave PAW DFT in our DFT code, at the one k-point (¼, ¼, ¼) and at the film's own fixed lattice. r²SCAN found the structures, with the middle of a smooth cutoff at 330 eV in the searches and then at 540 eV. HSE06, DD-PBE0 and HISS are single points at those structures, at 510 eV. DD-PBE0 has 1/ε∞ = 0.249 of exact exchange, by the film's calculated ε∞, and HISS is a double range-separated hybrid. An even number of electrons was relaxed without spin, and then tested for a lower magnetic state in r²SCAN, but in the hybrids only at saddles with a narrow gap. \"HSE06, relaxed\" is no single point, but has each structure converged again in HSE06. At each charge DFT relaxed starting structures about the site, and for a full shell that stayed there a learned potential proposed more. The lowest form at the site was taken, which needn't be the lowest in the cell. Where hops were searched, it then settled, step by step, into any lower minimum that it reaches with its electrons kept, either over less than 0.2 eV or, if that minimum is no hop away, by a way no higher than its lowest hop. Values are for the settled form unless they say otherwise. Only intact H₂ was searched, and a split pair may lie lower. Its turning is treated as a harmonic vibration, which is crude in a wide void. A formation energy has the Fermi level at the conduction edge, counts O from ½O₂ and H from ½H₂ at rest, and has Kumagai and Oba's correction for a charge's images. A level (q/q′) is the Fermi level at which those charges tie. Levels are counted from the same method's conduction edge in the perfect cell, with its atoms at rest, so a negative one is in the gap and a positive one in the band. That edge is at Γ, from a 2×2×2 mesh. Electrons that spread over more than a quarter of the atoms are the band's, and give no value. Atoms' shares and charges, lengths and harmonic wavenumbers are r²SCAN's. A free energy adds the ideal gas and three modes for each atom that comes or goes, and no other change in the film's vibrations or edges. To see whether the glass itself had relaxed, each full shell's form was undone, with any missing O put back in the best of up to 25 holes. A form one hop away wasn't, and may include such a gain. It's the end of one of the lowest few hops, and others may end lower. In, Ga and Zn count as bonded to O within 2.65, 2.35 and 2.5 Å, and to H within 2.45, 2.2 and 2.25. A bond to O is broken or made if it passes that by 0.15 Å on both sides. Coordinates are in Å from the O, the vacant site, the H or the middle of two H.", "film's_making": "The film is modelled by 7 cubic, periodic and stoichiometric cells of 156 atoms, with no surface and no hydrogen of their own. A learned potential cooled each from a melt, at 10 K/ps from 1,900 to 700 K, at no pressure. 1 more of this film's cells was dropped for beginning to crystallise. r²SCAN relaxed the cells to zero pressure, though a cube keeps a shear stress of about 1 GPa, and aged them: it put a vacancy (neutral, and +2) or a proton at each O, or a hydride beside each metal atom, relaxed, undid that and relaxed again, and kept any form that was over 0.04 eV lower with no O–O or metal–metal bond. A wider search can still find lower ones. A sputtered or ALD film isn't made so, and its structure may differ.", "known_errors": "At 34 sites r²SCAN's search was repeated with twice the effort and another seed. Of their 60 forms, 49 kept their energy within 0.05 eV. Seven came out lower, by up to 0.4 eV (about 30% of r²SCAN's gap), and four higher, by up to 0.75. Forms in five compositions were relaxed again in cells eight times as large, in r²SCAN at the lower cutoff and with no new search. Some bare vacancies then gave their electrons to the band, and fell by 0.4 to 1.5 eV (30% of r²SCAN's gap or more), so the small cell can hold forms that a film wouldn't. They were all three neutral ones whose filled level lay within 0.3 eV of the conduction edge, three of 13 from there to 0.7, and seven of nine at +1 within 0.6, but none of 13 deeper forms. With electrons kept at the defect, 39 levels moved by 0.05 eV (root mean square; 4% of that gap), and 81 formation energies by 0.06, but 20 others, in which more than five atoms move over 0.5 Å, by 0.18 (15%). At the same structures, 16 r²SCAN levels differed in VASP by 0.04 eV, and 40 formation energies by 0.07 (root mean squares; 3 and 5% of the gap). From each method's conduction edge, 29 levels lay on average 0.57 eV higher in r²SCAN than in the RPA with G₀W₀'s edge, and 0.40 higher in HSE06 (19 and 14% of G₀W₀'s gap). DD-PBE0's and HISS's differed from the RPA's by 2 and 5% of it (root mean squares), though their gaps are 17% wider.", "lab_check": "We found no measured energy of H₂ in such a film, so that is unchecked. In crystalline ZnO, r²SCAN's harmonic H–H stretch was 1.4% under the one that measured lines imply.", "cell": {"atoms": "In24 Zn48 O84", "side_Å": 12.46, "film's_density_g/cm³": 6.17}, "site": "cell 1, site 149, an O that was chosen beside its cell's widest void", "cell's_gap_eV": {"r²SCAN": 0.96, "HSE06": 2.05, "DD-PBE0": 2.73, "HISS": 2.94, "HSE06, relaxed": 2.13}, "charges": [{"charge": "0", "starting_structures": "33, of which 4 went to another place or bonding", "hydrogen_is": "H₂", "hydrogen": [{"nearest_O_Å": 2.275, "other_H_Å": 0.749, "Bader_charge_e": -0.04}, {"nearest_O_Å": 2.057, "other_H_Å": 0.749, "Bader_charge_e": 0.01}], "from_the_chosen_site_Å": 2.45, "film's_change": {"furthest_move": "O by 0.27 Å"}, "atoms_within_3.5_Å_xyz": "H 0.15 0.01 -0.34; H -0.15 -0.01 0.34; O -0.18 -0.46 2.35; O 2.27 -0.33 -1.09; O -0.36 2.39 -1.10; In -2.21 1.38 -0.66; O -2.17 -0.61 -1.49; Zn -0.52 -1.90 -1.93; O 0.47 -2.75 -0.45; In 1.76 2.23 -0.80; In 1.60 0.58 2.49; O -2.26 1.43 1.38; In -0.14 -2.51 1.88; O -2.20 -2.00 1.23; Zn -2.27 -0.30 2.27; O 1.94 2.28 1.27; O 0.01 -0.56 -3.21; Zn 2.25 -2.30 -1.13", "H's_wavenumbers_cm⁻¹": [4237, 621, 576, 537, 414, 332], "formation_energy_eV": {"r²SCAN": 0.33, "HSE06": 0.43, "DD-PBE0": 0.42, "HISS": 0.34, "HSE06, relaxed": 0.43}, "to_add_for_a_free_energy_eV": {"for its H, against 0.05 bar of H₂": {"100 °C": 0.63, "250 °C": 0.84, "400 °C": 1.06}}}], "note_on_the_runs": "A run of rough relaxations has up to four, with the time of all and the steps of the longest.", "run_times": ["rough r²SCAN relaxations of a search, in our DFT code, 10 runs (156 to 158 atoms): 41 to 610 s each on 8 vCPUs (AMD EPYC, Intel Xeon).", "relaxations with a learned potential, and not DFT (158 atoms): 7 s on one shared H100.", "r²SCAN relaxation and single point, in our DFT code (158 atoms): 143 s on 8 vCPUs (AMD EPYC).", "single points in HSE06, DD-PBE0, HISS, with the search for lower states, in our DFT code (158 atoms): 667 s on 16 vCPUs (AMD EPYC).", "HSE06 relaxation and single point, in our DFT code (158 atoms): 358 s on 16 vCPUs (AMD EPYC).", "r²SCAN force constants by finite differences, in our DFT code (158 atoms): 280 s on 8 vCPUs (AMD EPYC).", "the molecule H₂ in each method, in our DFT code (2 atoms): 80 s on one H200.", "rough r²SCAN relaxations of a search, in our DFT code (156 atoms): 11 s on one H200.", "r²SCAN relaxation and single point, in our DFT code (156 atoms): 20 s on one H200.", "single points in HSE06, DD-PBE0, HISS, with the search for lower states, in our DFT code (156 atoms): 81 s on one H200.", "HSE06 relaxation and single point, in our DFT code (156 atoms): 23 s on one H200.", "single points in r²SCAN, HSE06, DD-PBE0, HISS, with the search for lower states, in our DFT code (156 atoms): 101 s on one H200.", "single points in HSE06, with the search for lower states, in our DFT code (156 atoms): 31 s on one H200."]}